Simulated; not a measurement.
{"formula": "KCuZrTe2Se", "space_group": "Cmcm", "property": "relaxed structure and formation energy", "method": {"name": "r²SCAN+rVV10", "program": "dft"}, "notes": ["A learned potential took the relaxation's first steps, and DFT finished it. No distortion of lower symmetry was looked for, except any that an order of spins or orbitals brings, so the crystal may be unstable against one.", "The values with spin–orbit coupling rest on a further run, with no atom moved. All the others leave it out.", "The hull is built from a list of measured and predicted phases of these elements, in the same method. Most of those were relaxed by a learned potential and then loosely by DFT, which in a few left the potential's cell as it was.", "In our tests the cohesive energies of 22 transition metals missed by 0.4 eV per atom on average, and a compound carries its elements' errors in proportion.", "Our list of phases has no other structure of this formula, so none was compared.", "r²SCAN+rVV10 puts Cu's and Ag's filled d levels too high, so such a compound's gap is typically 0.6 to 1.1 eV too narrow, and can close."], "caution": "Some of these results are doubtful; see the notes after them.", "values": {"formation_energy_eV_per_atom": -1.066, "energy_above_hull_meV_per_atom": 5, "cohesive_energy_eV_per_atom": 4.19, "band_gap_eV": 0.0, "states_at_fermi_level_per_eV_per_atom": 0.02, "unenhanced_sommerfeld_coefficient_mJ_per_K2_per_mol_of_atoms": 0.05, "density_g_per_cm3": 5.47, "volume_Å3_per_atom": 26.7, "magnetic_order": "none", "formation_energy_with_spin_orbit_eV_per_atom": -1.061, "band_gap_with_spin_orbit_eV": 0.0, "states_at_fermi_level_with_spin_orbit_per_eV_per_atom": 0.03, "dimensions_of_bonding": 3, "is_polar": false, "nearest_neighbours_Å": {"Cu–Se": 2.45, "Cu–Te": 2.57, "Zr–Se": 2.76, "K–Se": 3.33}, "neighbours": {"K": "2 Se at 3.33 Å and 6 Te (2 at 3.50 and 4 at 3.53 Å)", "Cu": "2 Se at 2.45 Å, 2 Te at 2.57 Å and 4 Zr at 3.34 Å [CuSe₂Te₂ tetrahedron]", "Zr": "2 Se at 2.76 Å, 4 Te at 2.91 Å and 4 Cu at 3.34 Å [ZrSe₂Te₄ octahedron]", "Te": "1 Cu at 2.57 Å, 2 Zr at 2.91 Å and 3 K (1 at 3.50 and 2 at 3.53 Å)", "Se": "2 Cu at 2.45 Å (111° apart), 2 Zr at 2.76 Å and 2 K at 3.33 Å"}, "lowest_mixture_of_other_formulas": [{"formula": "KCuZrTe3", "space_group": "P2_1/m", "share_of_atoms": 0.667, "formation_energy_eV_per_atom": -0.944, "structure_is_from": "Alexandria"}, {"formula": "KCuZrSe3", "space_group": "Cmcm", "share_of_atoms": 0.333, "formation_energy_eV_per_atom": -1.324, "structure_is_from": "the Materials Project"}], "energy_above_that_mixture_meV_per_atom": 5}, "structure": {"cell": {"a": 4.044, "b": 15.187, "c": 10.437}, "sites": [["K", "4c", 0, 0.2671, 0.25], ["Cu", "4c", 0, 0.5322, 0.25], ["Zr", "4a", 0, 0, 0], ["Te", "8f", 0, 0.3667, 0.552], ["Se", "4c", 0, 0.9415, 0.25]], "relaxed_in": "r²SCAN+rVV10", "before_relaxation": {"source": "a calculated one from the Open Quantum Materials Database", "space_group": "Cmcm", "cell": {"a": 4.047, "b": 15.692, "c": 10.484}, "sites": [["K", "4c", 0, 0.2646, 0.25], ["Cu", "4c", 0, 0.5308, 0.25], ["Zr", "4a", 0, 0, 0], ["Te", "8f", 0, 0.3695, 0.5518], ["Se", "4c", 0, 0.9413, 0.25]]}}, "notes_on_the_results": {"notes": ["The states at the Fermi level are averaged over about 0.1 eV. Its bands overlap so little that this average may be what gives it most of them, so they and the Sommerfeld coefficient are only rough.", "Through its 2 Te and 2 Se, Cu shares edges with 4 Zr, and corners with 2 Cu (Cu–Se–Cu 111°). Through its 4 Te and 2 Se, Zr shares edges with 4 Cu and 2 Zr, and corners with 2 Zr (Zr–Se–Zr 142°). That count leaves out K.", "The formation energy is relative to bcc K, fcc Cu, ω-Zr (lower in r²SCAN+rVV10 than its usual form), trigonal Te and trigonal Se.", "No lower state came from starting with parallel spins.", "Any gap is under 0.05 eV, as the valence and conduction bands touch or nearly do.", "With spin–orbit coupling any gap is at most 0.02 eV."], "on_the_method": {"known_error": "On compounds with a large volume per atom in our tests, it missed measured formation enthalpies by 0.06 eV per atom and volumes by 1.7% on average. Its competing phases and elements may have used any of our builds. Put on one zero, their energies agreed within 0.13 meV per atom in nine of ten, but about one magnetic run in fifty ended in another state."}}, "run_times": {"relaxation_and_ground_state": ["The learned potential PET-MAD, first guess at the structure, which DFT may not use (12 atoms): 16 s on 4 vCPUs (AMD EPYC).", "r²SCAN+rVV10 single point, 2 runs (12 atoms): 26 s (120 k-points, light settings) and 36 s (48 k-points, spin-polarised) on 4 vCPUs (Intel Xeon).", "r²SCAN+rVV10 single point, 3 runs (12 atoms): from 11 s (120 k-points, spin-polarised, light settings) to 17 s (288 k-points) on 16 vCPUs (Intel Xeon), summing to 39 s.", "r²SCAN+rVV10 relaxation (12 atoms, 120 k-points, 6 steps): 21 s on 16 vCPUs (Intel Xeon).", "r²SCAN+rVV10 single point with band energies, 3 runs (12 atoms, 144 k-points): from 21 s (bands at 15 k-points) to 25 s (bands at 442 k-points) on 16 vCPUs, summing to 69 s.", "r²SCAN+rVV10 single point with band energies (12 atoms, 144 k-points, bands at 4 k-points): 37 s on 4 vCPUs (Intel Xeon).", "r²SCAN+rVV10 single point with density of states (12 atoms, 81 k-points, 648-point k-mesh for the density of states): 17 s on 16 vCPUs (AMD EPYC).", "r²SCAN+rVV10+SOC single point with density of states (12 atoms, 81 k-points, 648-point k-mesh for the density of states): 12 min on 16 vCPUs (Intel Xeon).", "r²SCAN+rVV10+SOC single point with band energies (12 atoms, 81 k-points, bands at 12 k-points): 24 s on 16 vCPUs (Intel Xeon).", "Together these used 4.2 vCPU-hours."]}}